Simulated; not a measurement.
{"formula": "C4H4Li2O6", "space_group": "C222_1", "property": "orbital make-up of the electronic states", "method": {"name": "r²SCAN+rVV10, with Löwdin's projections of the states", "program": "our DFT code", "known_error": "In our tests on 61 crystals, our DFT code and VASP agreed within 0.05 eV on a centre and 1 point on a share nine times in ten, but another choice of orbitals often changes a share by 10 to 60% of itself, and typically moves a centre by 0.1 eV, or by 0.3 for an early metal's d and 0.7 for a metal's p."}, "notes": ["Our DFT code projects the states on free atoms' orbitals, made orthogonal by Löwdin's method, and our own script averages over energy, so counts and shares are approximate.", "A shell's centre is the mean energy of the middle 80% of its filled states, over all its element's atoms, and its marks are the means around their 10% and 90% points. Its count includes its share of the bonds, so a formally empty shell has one too.", "What a shell has below the lowest energy that is counted, as in the 2s bands of N, O and F, is left out, so its count can be short.", "Energies are from the valence-band top, and states are counted down to −12 eV. A shell may have gaps between its marks, so its centre is a mean and needn't be a level. Weight in a distant band can pull a mark far out, and the centre too.", "The shares of the highest filled and the lowest empty state are means over any states that are degenerate with them. Those within 0.3 eV can differ, since a flatter band nearby can outweigh that state.", "The rest of the states lies in shells that aren't named, such as most elements' outer s, or in no orbital, as between the atoms. Most metals' empty p shells aren't projected on, so their neighbours' counts and shares take in part of that weight.", "The remaining notes are on the crystal's structure and ground state.", "Another structure of this formula may hold other molecules, as an isomer does, and then isn't a form of the same compound.", "The gap in r²SCAN+rVV10 is typically 20 to 30% too narrow, by our tests."], "caution": "The crystal's structure or ground state is in some doubt; see the notes after the results.", "values": {"filled_shells": {"H 1s": {"electrons_per_atom": 0.5, "centre_eV": -5.67, "lower_mark_eV": -9.1, "upper_mark_eV": -1.6}, "C 2p": {"electrons_per_atom": 2.2, "centre_eV": -5.48, "lower_mark_eV": -9.2, "upper_mark_eV": -1.3}, "O 2p": {"electrons_per_atom": 4.8, "centre_eV": -3.13, "lower_mark_eV": -7.2, "upper_mark_eV": -0.5}}, "shares_within_0.3_eV_of_the_valence_band_top_percent": {"O 2p": 76, "C 2p": 18, "H 1s": 2, "the rest": 4}, "shares_within_0.3_eV_of_the_conduction_band_bottom_percent": {"C 2p": 53, "O 2p": 35, "H 1s": 5, "the rest": 8}, "shares_of_the_highest_filled_state_percent": {"O 2p": 74, "C 2p": 21, "H 1s": 2, "the rest": 3}, "shares_of_the_lowest_empty_state_percent": {"C 2p": 51, "O 2p": 35, "H 1s": 5, "the rest": 9}}, "structure": {"cell": {"a": 5.544, "b": 9.076, "c": 11.794}, "sites": [["Li", "8c", 0.0937, 0.2062, 0.0679], ["H", "8c", 0.0799, 0.4174, 0.8399], ["H", "8c", 0.1355, 0.077, 0.6475], ["C", "8c", 0.027, 0.4709, 0.1852], ["C", "8c", 0.2056, 0.4296, 0.3763], ["O", "8c", 0.119, 0.0163, 0.1345], ["O", "8c", 0.2097, 0.3113, 0.4321], ["O", "8c", 0.21, 0.369, 0.1556]], "relaxed_in": "r²SCAN+rVV10", "starting_structure": "a measured one from the Crystallography Open Database"}, "ground_state": {"method": "r²SCAN+rVV10", "program": "our DFT code", "energy_above_hull_meV_per_atom": 134, "magnetic_order": "none"}, "notes_on_the_results": {"notes": ["The remaining notes are on the crystal's structure and ground state.", "Another structure of this formula, a measured one (COD 4508049) in space group P2_1/c, lies 10 meV per atom below the crystal."]}, "run_times": {"this_property": ["Our DFT code, r²SCAN+rVV10 single point with density of states (32 atoms, 108 k-points, 720-point k-mesh for the density of states): 48 s on 16 vCPUs (AMD EPYC)."]}}